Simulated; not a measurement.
{"formula": "Li2CdCl4", "space_group": "Imma", "property": "Bader charges", "method": {"name": "r²SCAN, with Bader's analysis of the density", "program": "our DFT code", "known_error": "In our tests on over 100 crystals, our DFT code's and VASP's mean charges of an element differed by 0.01 e in the median, and by about 0.3 e at most, in perchlorates, where our DFT code's match a calculation with all the electrons."}, "notes": ["Sites are numbered by element in the order of the structure's list, and are given only where an element's atoms differ by 0.05 e or more.", "A Bader charge is not an oxidation state: in a salt it's usually smaller, and in an alloy it also counts how the atoms share the space.", "Our own script averages the atoms' charges, and gives any maximum of the density on a bond between two like atoms of a non-metal or metalloid to those atoms.", "The remaining notes are on the crystal's structure and ground state.", "The gap of a halide in r²SCAN is typically 25 to 35% too narrow, by our tests."], "caution": "The crystal's structure or ground state is in some doubt; see the notes after the results.", "values": {"mean_charges_e": {"Li": 0.91, "Cd": 1.23, "Cl": -0.76}, "charges_of_unlike_sites_e": {"Cl1": -0.79, "Cl2": -0.73}, "mean_basin_volumes_Å3": {"Li": 3.8, "Cd": 15.7, "Cl": 31.8}}, "structure": {"cell": {"a": 7.448, "b": 7.665, "c": 10.566}, "sites": [["Li", "4c", 0.25, 0.25, 0.25], ["Li", "4e", 0, 0.25, 0.6407], ["Cd", "4a", 0, 0, 0], ["Cl", "8h", 0, 0.0173, 0.2448], ["Cl", "8i", 0.2467, 0.25, 0.0036]], "relaxed_in": "r²SCAN", "starting_structure": "a calculated one from the Materials Project"}, "ground_state": {"method": "r²SCAN", "program": "our DFT code", "energy_above_hull_meV_per_atom": 0, "magnetic_order": "none"}, "notes_on_the_results": {"notes": ["The remaining notes are on the crystal's structure and ground state.", "Learned potentials relaxed some other structures of this formula and put them higher, and DFT didn't calculate them, so one may still be lower."]}, "run_times": {"this_property": ["Our DFT code, r²SCAN single point with Bader charges (14 atoms, 5×5×5 k-mesh): 20 s on 4 vCPUs (Intel Xeon)."]}}